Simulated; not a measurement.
{"formula": "Sc2CrF8", "space_group": "C2/m", "property": "surface energy and band edges", "of": {"face": "(0 1 0)", "termination": "2 F, with Sc2CrF4 at 1.25 Å beneath it as cut"}, "method": {"name": "r²SCAN+U (U = 1 eV on Cr) on a slab, with HSE06 for the band edges that are marked so", "program": "dft", "known_error": "Magnets with a gap are untested, and on ten faces of other crystals ionisation energies were on average 0.8 eV too low in r²SCAN and 0.4 eV off in HSE06, and up to 1.7 and 1.1 too low. No slab in those tests had a U."}, "notes": ["The slab was started in the crystal's magnetic order, and no other was tried at the face.", "The moments are sizes, for each element's outermost atoms, however deep those lie. Each is within a sphere whose radius is about 0.4 of its atom's shortest bond, so a change in that bond at the face changes the value by that alone.", "The cut breaks 9.3 Sc–F (2.09 Å) bonds per nm², for the two new faces together.", "In the slab's middle, the orbitals that have a U started from the crystal's own filling. Near its faces they went on from a thinner slab's, which had started from that too. The free atoms were slightly shaken. The outer ions' other fillings weren't searched, and one may lie lower.", "The slab is bare and stoichiometric. A learned potential (PET-OMat) chose its cut and starting positions, from which r²SCAN+U relaxed it, with its middle held. A reconstruction may have been missed.", "The remaining notes are on the crystal's structure and ground state.", "In our tests on five chlorides and bromides, the gap in r²SCAN with a U was up to 1.5 eV too narrow. We have tested no fluoride, whose gap may be several eV too narrow.", "r²SCAN+U can choose the wrong magnetic order, or give one to a crystal that really has none."], "caution": "Some of these results are doubtful; see the notes after them.", "values": {"surface_energy_J_per_m2": 0.47, "ionisation_energy_eV": 4.79, "electron_affinity_eV": 2.9, "ionisation_energy_hse06_eV": 5.75, "electron_affinity_hse06_eV": 2.0, "gap_at_face_eV": 1.9, "tensile_surface_stress_averaged_over_directions_N_per_m": 1.3, "outer_atoms_move_out_from_slab_middle_A": {"F": 0.02}, "moment_within_spheres_of_topmost_atoms_μB": {"Cr": 3.13}, "their_moment_within_spheres_in_the_crystal_μB": {"Cr": 3.08}}, "structure": {"cell": {"a": 8.572, "b": 6.481, "c": 5.165, "beta": 102.71}, "sites": [["Sc", "4i", 0.3191, 0, 0.5637], ["Cr", "2a", 0, 0, 0], ["F", "4i", 0.1684, 0, 0.8057], ["F", "4i", 0.4399, 0, 0.2612], ["F", "8j", 0.1478, 0.1926, 0.3108]], "relaxed_in": "r²SCAN+U (U = 1 eV on Cr)", "starting_structure": "a calculated one from the Alexandria database", "slab": {"atoms": 66, "thickness_A": 19.4, "surface_cell": {"a": 5.17, "b": 8.57, "gamma": 77.3}}}, "ground_state": {"method": "r²SCAN+U", "program": "dft", "energy_above_hull_meV_per_atom": 37, "magnetic_order": "ferromagnetic", "kind_of_order_is_decided_in_this_method": false}, "notes_on_the_results": {"notes": ["In HSE06 the crystal and the slab may have their open shells in different states, so its band edges are less sure.", "The remaining notes are on the crystal's structure and ground state.", "The lowest calculated mixture of competing phases rests on the fitted energy of Cr, with which that metal's compounds are usually off by 0.1 eV for each of its atoms, and seldom by over 0.3. Alloys and other metal-rich compounds of Cr are left out in r²SCAN+U, and one of them might lower the mixture.", "The magnetic order is undecided, since the lowest states are too close to rank with confidence.", "The gap depends on the order: in r²SCAN+U and on the same k-points, another state, with opposed spins and no net moment, has a gap that is 0.26 eV wider."]}, "run_times": {"this_property": ["The learned potential PET-OMat, first guess at the structure, which DFT may not use (11 atoms): 10 s on 4 vCPUs (AMD EPYC).", "The learned potential PET-OMat, screening and relaxations of candidate slabs, 3 runs (at most 96 atoms): from 56 s (1 face) to 5.2 min (14 faces) on 16 vCPUs, summing to 7.6 min.", "r²SCAN+U relaxation in a fixed cell, 9 runs (spin-polarised): from 16 s (11 atoms, 96 k-points, 5 steps) to 2.4 min (55 atoms, 6 k-points, cell with vacuum, 6 steps) on 16 vCPUs, summing to 9.3 min.", "r²SCAN+U single point, 3 runs (11 atoms, 96 k-points, spin-polarised): 22 to 23 s each on 4 vCPUs (Intel Xeon), summing to 67 s.", "r²SCAN+U single point, 10 runs (spin-polarised, cell with vacuum): from 20 s (44 atoms, 6 k-points) to 2.0 min (88 atoms, 8 k-points) on 16 vCPUs, summing to 7.2 min.", "r²SCAN+U single point with band energies, 3 runs (spin-polarised, cell with vacuum): from 1.9 min (66 atoms, 12 k-points, bands at 29 k-points) to 2.6 min (88 atoms, 8 k-points, bands at 22 k-points) on 16 vCPUs (AMD EPYC), summing to 6.7 min.", "r²SCAN+U single point with band energies (11 atoms, 50 k-points, bands at 1 k-point, spin-polarised): 12 s on 4 vCPUs (Intel Xeon).", "HSE06 single point with band energies (11 atoms, 50 k-points, bands at 5 k-points, spin-polarised): 13 s on 16 vCPUs (AMD EPYC).", "HSE06 single point, 3 runs (spin-polarised, cell with vacuum): from 15 min (55 atoms, 3 k-points) to 33 min (44 atoms, 6 k-points) on 16 vCPUs, summing to 73 min.", "Together these used 28 vCPU-hours.", "These runs were for 3 cuts of its faces together."]}}